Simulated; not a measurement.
{"formula": "Sc11Nb3O24", "space_group": "P1", "property": "point defect", "of": {"defect": "Ti on Nb's site", "site": ["Nb", "1a", 0.0995, 0.5815, 0.2858]}, "method": {"name": "r²SCAN supercell at one k-point, searched from several starting structures in PBEsol, relaxed in VASP, given its energies by single points in our DFT code, corrected for its size, and set against HSE06's band edges", "program": "VASP 6.6.1 for the supercells' structures, with our DFT code for their energies, our DFT code for the band edges and the permittivity, and pydefect 0.10.1 for the correction", "known_error": "Twenty-four acceptors' levels were 0.26 eV from measured ones on average, and mostly too deep; formation energies were 0.5 eV off for Schottky and Frenkel pairs, nearly all in halides, and a like calculation of neutral oxygen vacancies was 0.8 eV off. All those tests but the oxygen vacancies' had VASP's energies for the supercells, and not our DFT code's. The cells weren't relaxed again in our DFT code, which would usually change the energies only slightly. A capture's relaxation and emission peak are more sensitive to that."}, "notes": ["Where Ti has a partly filled d or f shell, its levels are less sure, since r²SCAN misplaces such a shell.", "This Ti has no valence electron left to give once the defect's charge is −1, so at +1 the further holes are on the host's atoms. Only the nearest neighbours are listed, so longer bonds may be left out. In such a compound of Nb, HSE06's gap may be too wide as well as too narrow, and the levels' depths err with it. The edges' error also passes into the formation energies of charged states, and of those with a shallow or localised carrier.", "The remaining notes are on the crystal's structure and ground state.", "In a wide-gap oxide of Ti, V, Nb, Ta, Mo or W, the gap in r²SCAN is typically 0 to 15% below the measured edge of absorption, by our tests."], "values": {"host_band_gap_eV": 4.8, "stable_charges": [2, 1, -1], "further_charges_may_be_stable": true, "transition_levels": [{"charges": "+2/+1", "above_valence_band_eV": null, "below_conduction_band_eV": null}, {"charges": "+1/-1", "above_valence_band_eV": 0.99, "below_conduction_band_eV": 3.81}], "formation_energy_with_fermi_level_at_valence_band_top_eV": {"+2": null, "+1": null, "0": 1.6, "-1": 2.5}, "formation_energy_with_fermi_level_in_mid_gap_eV": 0.1, "growth_for_these_energies": {"favours_the_defect": "most", "chemical_potentials_from_elements_at_0_K_eV": {"Ti": -7.82, "Nb": -7.77}, "in_equilibrium_with": ["the phases into which the crystal would decompose, in its place", "O₂ gas at 1000 K and 1 bar", "solid Sc₂O₃ from the Materials Project", "solid ScNbO₄ from the Materials Project", "solid Sc₂TiO₅ from the Materials Project"]}, "unpaired_electrons": {"+2": null, "+1": null, "-1": 0}, "capture_of_a_carrier": {"charge_before": 0, "captures": "electron", "zero_phonon_line_eV": 3.9, "relaxation_energy_eV": 1.08, "mean_phonon_energy_meV": 59, "huang_rhys_factor": null, "classical_barrier_to_nonradiative_capture_eV": null, "emission_peak_if_radiative_eV": 2.82, "emission_width_at_300_K_eV": 0.66}}, "structure": {"cell": {"a": 7.866, "b": 7.887, "c": 7.921, "alpha": 71.33, "beta": 72.25, "gamma": 72.31}, "sites": [["Sc", "1a", 0, 0, 0], ["Sc", "1a", 0.02, 0.7955, 0.6767], ["Sc", "1a", 0.1776, 0.3567, 0.8835], ["Sc", "1a", 0.2123, 0.1602, 0.5556], ["Sc", "1a", 0.3159, 0.971, 0.2177], ["Sc", "1a", 0.4994, 0.4954, 0.4864], ["Sc", "1a", 0.5347, 0.2833, 0.176], ["Sc", "1a", 0.6789, 0.8613, 0.3817], ["Sc", "1a", 0.7099, 0.6495, 0.0634], ["Sc", "1a", 0.8231, 0.4649, 0.7112], ["Sc", "1a", 0.8914, 0.1789, 0.3511], ["Nb", "1a", 0.0995, 0.5815, 0.2858], ["Nb", "1a", 0.3928, 0.6759, 0.8419], ["Nb", "1a", 0.6062, 0.0791, 0.7762], ["O", "1a", 0.0194, 0.2416, 0.7842], ["O", "1a", 0.0208, 0.3498, 0.4033], ["O", "1a", 0.0982, 0.1642, 0.1095], ["O", "1a", 0.1123, 0.9897, 0.4583], ["O", "1a", 0.1904, 0.8041, 0.1544], ["O", "1a", 0.2032, 0.8935, 0.7818], ["O", "1a", 0.2502, 0.5063, 0.0333], ["O", "1a", 0.2794, 0.5882, 0.6887], ["O", "1a", 0.3298, 0.4332, 0.3643], ["O", "1a", 0.3787, 0.2137, 0.6912], ["O", "1a", 0.4371, 0.0641, 0.3713], ["O", "1a", 0.4749, 0.1511, 0.0073], ["O", "1a", 0.52, 0.7443, 0.285], ["O", "1a", 0.5157, 0.8382, 0.8952], ["O", "1a", 0.588, 0.6626, 0.6169], ["O", "1a", 0.6056, 0.4887, 0.9466], ["O", "1a", 0.6918, 0.3027, 0.6441], ["O", "1a", 0.6911, 0.4024, 0.2686], ["O", "1a", 0.742, 0.9841, 0.5552], ["O", "1a", 0.7774, 0.0793, 0.1919], ["O", "1a", 0.8303, 0.9384, 0.8685], ["O", "1a", 0.8809, 0.7072, 0.1903], ["O", "1a", 0.9333, 0.5636, 0.8676], ["O", "1a", 0.9698, 0.6586, 0.5079]], "relaxed_in": "r²SCAN", "starting_structure": "a calculated one from the Materials Project"}, "ground_state": {"method": "r²SCAN", "program": "our DFT code", "energy_above_hull_meV_per_atom": 8, "magnetic_order": "none"}, "notes_on_the_results": {"notes": ["Charges from +3 to −1 were calculated, in a supercell of 114 atoms whose images lie 9.3 Å apart. There, at one mean-value k-point, away from Γ, VASP relaxed 18 defect structures with PBEsol, and then, with r²SCAN, the best at each charge that the defect held. A relaxation stops, often at its first step in the second functional, once it is predicted to gain under 4 meV more in the first or 8 meV in the second, and that gain is counted. One that runs out of steps may have up to 50 meV left. The size correction (after Kumagai and Oba) uses a static permittivity of 25 to 35 by axis. Of three sites it is on the one that is lowest at a charge of −1, by 0.07 and 0.19 eV in PBEsol. Its other charges were started only there, and on another site its levels may differ.", "Aligned by the mean electrostatic potential, HSE06's valence-band top lies 0.67 eV below r²SCAN's, and its conduction-band bottom 0.46 eV above r²SCAN's, whose gap is 3.67 eV with the supercell's settings. Unless it is said below, a deep level stays put while those edges move, so its depth changes by that edge's shift.", "The formation energies and levels are from single points in our DFT code with r²SCAN, at the same k-point, on the structures that VASP relaxed: the perfect cell's and the defect's at charges of +3, +2, +1, 0 and −1. The elements' energies are our DFT code's too, as the chemical potentials are. The structures, the spins, the orbitals that decide which states count and the relaxation that follows a capture are VASP's. So are r²SCAN's own gap and band edges above, and the energy by which the perfect crystal traps a carrier, which therefore compares only roughly with the energies here.", "The level (+1/−1) takes more than one electron at once, but there the charge 0 lies 0.09 eV higher, so near that a negative U isn't shown.", "At a charge of −1, it has 6 O at 1.90 to 2.15 Å, where Nb had 6 O at 1.93 to 2.15 Å. At a charge of +1, it has 6 O at 1.80 to 2.10 Å, where Nb had 6 O at 1.93 to 2.15 Å, and lies 0.4 Å off the site, and one O atom has moved 1.1 Å off its site, and two O have formed a bond of 1.48 Å. At a charge of +2, with one unpaired electron and 73% of the atoms' spin on two O, it has 6 O at 1.79 to 2.17 Å, where Nb had 6 O at 1.93 to 2.15 Å, and lies 0.4 Å off the site, and one O atom has moved 1.3 Å off its site, and two O have formed a bond of 1.42 Å.", "These energies put the crystal 8 meV per atom above its competing phases of other formulas, which is within the functional's error, so it is taken as level with them, which narrows the chemical potentials' range or fixes them.", "At a charge of 0 the defect can capture an electron from the conduction-band bottom, which frees 3.90 eV. The atoms then move, by 2.6 amu^½ Å in mass-weighted distance, and give 1.08 eV to phonons, so the emission peaks at 2.82 eV. Of that relaxation, 0.30 eV is the correction for the cell's size, mostly for the ions' polarisation beyond it. The motion and its forces are only those within the cell. By the forces that set off that motion, the phonons' mean energy is 59 meV. That makes the band 0.59 eV wide at half its height in the cold, and 0.66 eV at 300 K. The classical barrier to capture and the Huang–Rhys factor are too sensitive to the small forces that were left on the initial structure to be given. Any error in HSE06's gap passes into these energies. This capture is at the level (0/−1), 0.90 eV above the valence-band top and 3.90 eV below the conduction-band bottom. That isn't among the levels above, since the state at a charge of 0 misses being stable by 0.09 eV where it comes nearest. In that state, with one unpaired electron and 58% of the atoms' spin on one O, it has 6 O at 1.88 to 2.14 Å, where Nb had 6 O at 1.93 to 2.15 Å. Stiff modes rule the phonons' mean energy, so a Huang–Rhys factor made from it would be a lower bound. This isn't the light of a transition within Ti's own d or f shells, which wasn't calculated. The electron is taken from its band's edge, though by this method it first traps itself in this crystal, by 0.76 eV, which would lower the zero-phonon line by as much. In our tests in GaN, this method's emission peaks were 0.15 to 0.9 eV too low.", "O₂ is taken as no richer than at 1000 K and 1 bar, and all else is at 0 K. With the Fermi level near enough to the valence-band top, or less than 2.30 eV below the conduction-band bottom, its energy is below zero, so it would form until it had pushed the Fermi level back.", "With two or more holes, this defect may have a lower structure than the search found, since two O atoms can then bond, and not every pair was tried. So the values that this is likeliest to change aren't given, and the others are for the structures that were found."]}, "run_times": {"this_property": ["Our DFT code, r²SCAN single point (38 atoms, 3×3×3 k-mesh): 71 s on 4 vCPUs (AMD EPYC).", "Our DFT code, HSE06 single point with band energies (38 atoms, 12 k-points, bands at 3 k-points): 5.1 min on 16 vCPUs (Intel Xeon).", "Our DFT code, r²SCAN single point with band energies (38 atoms, 60 k-points, bands at 4 k-points): 29 s on 16 vCPUs (AMD EPYC).", "Our DFT code, r²SCAN DFPT Γ-point phonons, permittivity and Born charges with their ground state (38 atoms, 3×3×3 k-mesh, further k-points of its own for the field's response): 4.9 min on 16 vCPUs (AMD EPYC).", "pydefect, finite-size charge corrections, 21 runs: 2 to 4 s each on 4 vCPUs, summing to 57 s.", "Our DFT code, r²SCAN single point, 6 runs (114 atoms, 1 k-point): from 65 s to 3.6 min (spin-polarised, charged cell) on 4 vCPUs (Intel Xeon), summing to 12 min.", "Its runs, timed or not, include those on the perfect crystal, and any on an element, but not those behind its hull of competing phases."]}}